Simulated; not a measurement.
{"material": "amorphous SiO₂/largely crystalline HfO₂ with an oxide layer of 50% Li and 50% Mg", "family": "dipole layers between amorphous silica and largely crystalline hafnia", "design": {"dopant": "Li", "codopant": "Mg", "share": 50}, "added_cations_1e14_per_cm2": {"Li": 3.63, "Mg": 3.63}, "method": "Learned potentials made this structure. NEP89 quenched the two films, and PET-MAD relaxed them, and then, with every mass set to 25 u, melted the middle of the stack at 5000 K, held it at 3200 K for 4.5 ps, cooled it to 1400 K in 9 ps and then to 100 K, and relaxed it. r²SCAN at 500 eV (PAW, Γ point, dipole correction) then relaxed it for up to 12 steps, towards 0.12 eV/Å. Atoms tagged 0 stayed where the potentials put them, and those tagged 2 moved as one body. The undoped stacks' and crystalline oxides' values were calculated beforehand in the DFT code, with the same PAW files. A threshold shift is the vacuum step of a blank, which is the same stack with a layer of HfO₂, less this stack's.", "check_against_measurements": "This method missed its check: for six elements, differences between mean shifts were 0.32 V off, where 0.25 was allowed and predicting no change gives 0.44. That supports a large change's direction, and not its size. The other quantities are unchecked. No measured shift was compared for Li.", "limits": "There is no silicon channel, gate metal or fixed charge, and the layer was put at the interface by hand. The potentials have no explicit long-range electrostatics. PET-MAD's energies favour large dipoles more than r²SCAN's do, so it probably exaggerates differences between layers. The slab's free faces can set its gap. The melt's height is fixed by an assumed volume for each oxide, which the added thickness mostly repeats.", "note": "This is one small glass. Its step scatters from glass to glass by 0.6 to 1.2 V, depending on the layer, so only the mean of many is a prediction. A state's shares are as the DFT code divides it among the atoms, and another division would give other shares.", "zero_of_the_shifts": "The blank only adds HfO₂ to HfO₂, which should shift nothing, yet its vacuum step lies 0.26 ± 0.05 V from that of the stack with no layer, for an unknown cause. So the zero of these shifts is unsure by about that much, and those from the blank were mostly more negative than the measured ones.", "threshold_shift_of_all_cells_V": {"mean": -0.678, "standard_error": 0.085, "cells": 128, "mean_from_the_stack_with_no_layer": -0.414}, "r2SCAN": {"vacuum_step_hafnia_less_silica_eV": -1.32, "slab_gap_eV": 4.046, "highest_filled_state_shares": {"Si": 0.01, "O": 0.93, "Hf": 0.04, "Li": 0.02, "Mg": 0.01}, "lowest_empty_state_shares": {"Si": 0.0, "O": 0.39, "Hf": 0.6, "Li": 0.0, "Mg": 0.0}, "threshold_shift_V": -0.612, "largest_force_left_eV_per_angstrom": 0.1, "dopants": {"Li": {"effective_coordination_number": 3.04, "oxygen_bond_angstrom": 1.944, "share_of_its_oxygens_on_Si": 0.77, "share_of_its_oxygens_on_Hf": 0.38}, "Mg": {"effective_coordination_number": 3.93, "oxygen_bond_angstrom": 1.998, "share_of_its_oxygens_on_Si": 0.65, "share_of_its_oxygens_on_Hf": 0.59}}, "Si_O_Si_bridges": 37, "oxygens_on_one_Si": 21, "O_O_bonds": 0}, "structure_from_the_learned_potentials": {"cell_angstrom": [10.5, 10.5, 28.0], "elements": "Si O O O O Si Si O O O Si O Si O O Si Si O Si Si O O O O O O O Si O O Si O O O O O O O Si O Si Si O O Si O Si O O O O Si O O O O Si O O O Si O O Si O O Si O O Si Si Si O Hf Hf O O O O O O O O Hf O Hf O O O O O Hf O Hf O Hf O O O O O Hf Hf O O Hf Hf O O O O O Hf Hf O O O O Hf Hf O O O O Hf Hf O O O O Hf Hf O O Hf Hf O Hf Hf O O O Hf O Li Li O Li Mg O O Li Mg O Mg O O Mg", "tags": "00000101101101110010101010110010110000110110010101101101111000011010010022122212111111222121212112212111221211122211112212211211122222211221221111111111111111", "positions_angstrom": [[2.89, 8.423, 6.043], [7.888, 6.806, 6.391], [8.286, 2.009, 7.37], [9.665, 8.575, 5.895], [4.387, 8.602, 5.468], [10.37, 0.005, 12.651], [6.776, 9.222, 8.925], [3.98, 2.193, 12.69], [6.491, 1.302, 13.353], [8.072, 8.752, 8.061], [3.391, 9.223, 13.985], [7.749, 0.423, 16.318], [1.938, 3.24, 7.11], [6.942, 0.339, 9.489], [5.381, 6.015, 11.023], [9.15, 4.944, 10.033], [1.843, 8.073, 8.584], [3.144, 2.26, 6.631], [8.524, 5.862, 15.933], [1.388, 6.0, 6.585], [5.899, 2.376, 10.876], [4.971, 0.527, 5.878], [3.923, 5.075, 13.915], [1.742, 9.541, 5.686], [9.007, 3.278, 10.15], [8.966, 5.626, 8.58], [0.255, 5.078, 10.417], [5.526, 2.348, 12.536], [0.643, 9.047, 8.043], [0.4, 2.81, 6.806], [10.038, 1.973, 10.357], [2.182, 4.626, 6.347], [2.017, 6.984, 12.318], [7.702, 4.754, 15.046], [7.006, 9.18, 5.633], [5.868, 2.868, 6.322], [1.496, 6.551, 8.116], [10.315, 5.756, 6.287], [1.818, 8.448, 11.719], [6.674, 8.159, 10.136], [8.16, 8.385, 6.466], [6.094, 7.896, 13.992], [1.022, 0.888, 13.322], [10.125, 0.452, 6.415], [8.85, 5.644, 6.956], [0.965, 2.628, 10.889], [0.329, 9.528, 6.505], [2.166, 8.317, 10.112], [4.987, 1.571, 8.382], [9.572, 0.94, 11.494], [1.474, 3.963, 13.81], [9.874, 1.693, 7.387], [2.833, 9.483, 12.47], [6.766, 9.253, 14.556], [2.157, 7.042, 5.608], [6.901, 7.382, 12.679], [6.738, 6.839, 11.161], [2.725, 4.532, 11.118], [7.618, 6.041, 17.32], [5.635, 9.435, 7.798], [4.702, 1.822, 6.789], [6.578, 3.609, 8.684], [3.113, 8.473, 7.66], [2.59, 4.633, 14.768], [0.365, 9.174, 11.819], [1.97, 3.516, 8.695], [1.572, 4.032, 10.193], [10.328, 1.296, 8.872], [8.047, 4.34, 6.492], [6.192, 1.813, 9.416], [7.188, 3.207, 7.214], [5.518, 9.542, 6.184], [3.587, 2.164, 20.705], [0.086, 0.694, 22.098], [10.394, 9.728, 18.363], [7.083, 2.163, 20.709], [5.332, 4.651, 22.474], [5.338, 7.092, 22.525], [5.46, 8.8, 18.927], [5.339, 9.9, 22.471], [2.068, 3.593, 18.898], [8.702, 7.205, 15.069], [9.94, 5.307, 16.492], [3.734, 9.779, 18.309], [6.2, 3.766, 13.046], [0.248, 4.57, 18.227], [0.084, 4.691, 20.517], [0.081, 7.415, 20.712], [0.092, 9.942, 20.513], [8.859, 0.733, 18.618], [1.839, 9.898, 22.468], [5.92, 0.639, 15.288], [3.584, 4.692, 20.519], [1.744, 7.486, 16.604], [0.085, 2.166, 20.711], [5.752, 7.209, 17.269], [4.152, 10.459, 14.694], [3.585, 7.412, 20.715], [8.833, 4.651, 22.473], [10.413, 8.314, 16.807], [7.089, 7.411, 20.706], [9.306, 1.894, 16.906], [8.777, 9.145, 15.521], [10.392, 0.238, 16.573], [1.839, 1.839, 22.521], [3.588, 0.693, 22.096], [5.615, 4.59, 14.98], [8.831, 7.095, 22.532], [2.871, 1.005, 17.83], [0.45, 2.985, 17.105], [1.661, 6.114, 18.184], [3.591, 9.937, 20.514], [7.085, 5.945, 22.101], [8.833, 3.281, 21.0], [5.482, 6.166, 19.0], [7.201, 8.567, 16.993], [4.52, 8.073, 13.612], [1.822, 8.956, 18.739], [7.084, 0.696, 22.1], [8.834, 8.531, 20.997], [5.254, 3.18, 18.822], [1.832, 4.647, 22.473], [8.839, 9.904, 22.465], [5.94, 6.77, 15.18], [6.696, 4.6, 18.445], [1.834, 8.528, 20.997], [9.455, 9.932, 13.864], [3.148, 3.585, 15.916], [5.365, 0.276, 17.37], [5.333, 1.844, 22.527], [5.334, 3.283, 20.999], [5.338, 8.529, 20.998], [1.829, 7.09, 22.527], [7.086, 9.941, 20.516], [0.08, 5.943, 22.103], [7.16, 10.064, 18.304], [3.753, 7.916, 17.234], [1.836, 3.281, 20.997], [3.582, 5.943, 22.104], [8.804, 8.715, 18.949], [8.833, 1.844, 22.527], [7.086, 4.689, 20.518], [3.48, 2.83, 17.741], [5.98, 2.658, 15.586], [1.14, 0.138, 15.096], [1.038, 5.452, 12.442], [1.975, 5.966, 15.422], [5.856, 4.343, 10.404], [2.096, 2.375, 12.721], [9.22, 2.462, 15.063], [8.045, 5.78, 10.909], [0.084, 3.716, 15.207], [3.465, 6.029, 19.023], [8.71, 3.702, 18.628], [7.68, 2.885, 14.119], [5.251, 5.027, 16.906], [2.202, 8.835, 15.044], [3.707, 5.946, 12.088]]}, "structure_after_r2SCAN": {"cell_angstrom": [10.5, 10.5, 28.0], "elements": "Si O O O O Si Si O O O Si O Si O O Si Si O Si Si O O O O O O O Si O O Si O O O O O O O Si O Si Si O O Si O Si O O O O Si O O O O Si O O O Si O O Si O O Si O O Si Si Si O Hf Hf O O O O O O O O Hf O Hf O O O O O Hf O Hf O Hf O O O O O Hf Hf O O Hf Hf O O O O O Hf Hf O O O O Hf Hf O O O O Hf Hf O O O O Hf Hf O O Hf Hf O Hf Hf O O O Hf O Li Li O Li Mg O O Li Mg O Mg O O Mg", "tags": "00000101101101110010101010110010110000110110010101101101111000011010010022122212111111222121212112212111221211122211112212211211122222211221221111111111111111", "positions_angstrom": [[2.89, 8.423, 6.043], [7.888, 6.806, 6.391], [8.286, 2.009, 7.37], [9.665, 8.575, 5.895], [4.387, 8.602, 5.468], [10.386, 0.036, 12.565], [6.776, 9.222, 8.925], [3.995, 2.196, 12.68], [6.546, 1.315, 13.248], [8.072, 8.752, 8.061], [3.476, 9.25, 13.868], [7.865, 0.41, 16.165], [1.938, 3.24, 7.11], [6.951, 0.338, 9.478], [5.391, 6.02, 10.947], [9.164, 4.948, 10.021], [1.843, 8.073, 8.584], [3.144, 2.26, 6.631], [8.619, 5.834, 15.733], [1.388, 6.0, 6.585], [5.865, 2.367, 10.83], [4.971, 0.527, 5.878], [3.977, 5.124, 13.769], [1.742, 9.541, 5.686], [9.02, 3.289, 10.124], [8.966, 5.626, 8.58], [0.262, 5.094, 10.408], [5.534, 2.344, 12.472], [0.643, 9.047, 8.043], [0.4, 2.81, 6.806], [10.055, 2.001, 10.334], [2.182, 4.626, 6.347], [2.018, 7.054, 12.311], [7.749, 4.749, 14.868], [7.006, 9.18, 5.633], [5.868, 2.868, 6.322], [1.496, 6.551, 8.116], [10.315, 5.756, 6.287], [1.846, 8.503, 11.673], [6.677, 8.148, 10.109], [8.16, 8.385, 6.466], [6.142, 7.908, 13.872], [1.036, 0.902, 13.254], [10.125, 0.452, 6.415], [8.85, 5.644, 6.956], [0.977, 2.655, 10.871], [0.329, 9.528, 6.505], [2.228, 8.308, 10.091], [4.987, 1.571, 8.382], [9.555, 0.987, 11.464], [1.523, 3.99, 13.687], [9.874, 1.693, 7.387], [2.881, 9.551, 12.378], [6.823, 9.258, 14.421], [2.157, 7.042, 5.608], [6.964, 7.361, 12.599], [6.756, 6.82, 11.098], [2.747, 4.594, 11.059], [7.724, 6.016, 17.121], [5.635, 9.435, 7.798], [4.702, 1.822, 6.789], [6.578, 3.609, 8.684], [3.113, 8.473, 7.66], [2.66, 4.652, 14.62], [0.405, 9.247, 11.688], [1.97, 3.516, 8.695], [1.58, 4.061, 10.176], [10.328, 1.296, 8.872], [8.047, 4.34, 6.492], [6.205, 1.809, 9.388], [7.188, 3.207, 7.214], [5.518, 9.542, 6.184], [3.742, 2.103, 20.468], [0.241, 0.633, 21.861], [10.533, 9.717, 18.148], [7.237, 2.103, 20.472], [5.486, 4.59, 22.238], [5.492, 7.032, 22.289], [5.603, 8.764, 18.702], [5.493, 9.84, 22.234], [2.241, 3.532, 18.645], [8.798, 7.175, 14.871], [10.035, 5.273, 16.28], [3.865, 9.748, 18.096], [6.215, 3.772, 12.932], [0.396, 4.53, 17.992], [0.238, 4.631, 20.281], [0.236, 7.354, 20.476], [0.246, 9.882, 20.277], [9.006, 0.714, 18.443], [1.994, 9.837, 22.232], [6.031, 0.643, 15.169], [3.739, 4.632, 20.282], [1.852, 7.496, 16.464], [0.239, 2.106, 20.475], [5.876, 7.199, 17.119], [4.255, 10.459, 14.599], [3.74, 7.352, 20.478], [8.987, 4.59, 22.236], [10.513, 8.296, 16.606], [7.244, 7.35, 20.47], [9.425, 1.88, 16.721], [8.869, 9.095, 15.368], [10.521, 0.236, 16.376], [1.994, 1.779, 22.284], [3.742, 0.633, 21.859], [5.656, 4.6, 14.835], [8.985, 7.035, 22.296], [2.972, 0.949, 17.585], [0.589, 2.962, 16.858], [1.79, 6.085, 18.007], [3.746, 9.877, 20.277], [7.24, 5.884, 21.865], [8.988, 3.22, 20.763], [5.638, 6.134, 18.845], [7.326, 8.552, 16.808], [4.579, 8.097, 13.453], [1.952, 8.906, 18.492], [7.238, 0.635, 21.864], [8.989, 8.47, 20.76], [5.407, 3.126, 18.606], [1.987, 4.587, 22.237], [8.993, 9.843, 22.229], [5.993, 6.774, 15.042], [6.827, 4.562, 18.234], [1.989, 8.468, 20.76], [9.443, 9.916, 13.707], [3.27, 3.602, 15.729], [5.495, 0.299, 17.238], [5.487, 1.784, 22.291], [5.488, 3.223, 20.763], [5.492, 8.468, 20.762], [1.983, 7.029, 22.29], [7.24, 9.88, 20.28], [0.235, 5.883, 21.866], [7.305, 10.051, 18.122], [3.884, 7.902, 17.03], [1.99, 3.221, 20.761], [3.736, 5.882, 21.868], [8.951, 8.686, 18.719], [8.987, 1.783, 22.29], [7.241, 4.628, 20.282], [3.654, 2.755, 17.504], [6.031, 2.666, 15.481], [1.295, 0.152, 14.987], [1.054, 5.507, 12.415], [2.051, 5.976, 15.286], [5.811, 4.324, 10.388], [2.117, 2.374, 12.655], [9.273, 2.466, 14.89], [8.051, 5.76, 10.885], [0.155, 3.689, 15.034], [3.622, 5.934, 18.778], [8.857, 3.646, 18.386], [7.743, 2.909, 13.951], [5.309, 5.038, 16.77], [2.29, 8.862, 14.921], [3.716, 6.034, 11.99]]}, "run_times": ["melt and quench of 2 cells with the learned potential PET-MAD, 64 runs (158 atoms): 2,810 to 4,881 s each on 4 vCPUs (AMD EPYC, Intel Xeon).", "r²SCAN relaxation, 128 runs (158 atoms): 86 to 916 s each on 16 vCPUs (AMD EPYC, Intel Xeon).", "HSE06 single point, 4 runs (158 atoms): 367 to 1,049 s each on 16 vCPUs (AMD EPYC, Intel Xeon)."]}